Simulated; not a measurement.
{"step": "SiIN(CH3)2* → N(CH3)2* + SiI*", "face": "ZrSi₂(021)", "about": "Part of a network of reactions for the thermal atomic layer deposition of ZrSi2 on itself. The slab was cut from the crystal at rev-vdW-DF2's lattice (a = 3.698, b = 14.789, c = 3.674 Å), and is 8.9 Å thick, with its lowest 56% of atoms held and Si outermost. In rev-vdW-DF2 it had the lowest surface energy, by only 2.8%, of 36 endings of 9 low-index faces that aren't polar, each in its smallest cell, at chemical potentials midway between those of the film's equilibria with its two neighbouring solids. In rev-vdW-DF2's tests of this slab with Cl, CO and an adatom, a finer k-mesh than the energies' moved an energy of adsorption by up to 0.02 eV (1.3%), a wider cell (where the site was the same) by 0.03 eV (2.3%), and more held layers by 0.10 eV (7.1%), where the percentages are of those energies' mean size. By rev-vdW-DF2's static energies this ending would take up more Si even at the film's Si-poor limit, so a lone fragment here binds to a face that would probably be partly covered.", "method": "Plane-wave PAW DFT in our DFT code. rev-vdW-DF2 made the structures and vibrations, from starts that learned potentials proposed, and r²SCAN+rVV10, optB88-vdW and RPBE are single points on those structures. optB88-vdW is close kin to rev-vdW-DF2, so their agreement shows little, and RPBE has no dispersion, so it binds large fragments too weakly. A star marks what is adsorbed. Each fragment is alone in its cell on a clean face, where a film that grows is crowded and rough. Energies are electronic, with no zero-point energy unless they say so. The slab is Zr18Si36, with its lowest 30 atoms held, in a cell of 0.92 nm² by 25 Å, with a dipole correction. Its k-mesh is 2×2 shifted for structures and 3×3 for energies, which are extrapolated from a Gaussian smearing of 0.2 eV. Each energy had a search for lower electronic states. rev-vdW-DF2's also tested for a magnet, and the other methods have spin only where it found one. Wavenumbers are with the slab held still, so by the reduced mass the stretch of a bond to one of its atoms is too low, by up to about half where that atom is much the lighter. Reactants and products are each at their lowest found, and apart, from runs that aren't among those timed here. Atoms count as bonded within 1.22 times the sum of their covalent radii plus 0.1 Å, and hollows of different stacking aren't told apart.", "search": "The learned potential PET-MAD began 18 scans and 40 guesses with the bonds half made, and refined the lowest, which it also tried at 24 other places. Another learned potential climbed from 32 copies of the lowest tops. DFT tried 4 of the lowest paths, and a lower one may exist. Moves between sites and conformers are taken to be faster than the step. One calculator jumped between all these structures, which is the likely cause of any warning on its trajectory's energy.", "known_errors": ["Against 15 barriers of small molecules on Ru, Rh, Ir and NiAl, derived from measurements (three are those of functionals that match molecular beams, one of them RPBE), the mean absolute error was 0.41 eV (46% of the mean size) in rev-vdW-DF2, 0.50 (55%) in r²SCAN+rVV10, 0.35 (39%) in optB88-vdW and 0.16 (18%) in RPBE. On average rev-vdW-DF2 put the 7 from the gas 0.56 eV (77%) too low, the 5 splittings on the surface 0.29 eV (31%) too low and the 3 recombinations 0.28 eV (22%) too high. In rev-vdW-DF2, 29 differences between them of over 0.2 eV (0.87 on average) were 58% off, and 86% had the right sign. So rev-vdW-DF2 missed our pass mark (0.2 eV and 25%, with differences under 50% off and 85% right in sign). RPBE met it. Trends between faces are barely tested. No measured case had a halogen, a precursor or a large ligand, or was on Mo or a silicide.", "A random 162 steps were searched again on PET-MAD alone, about three times as hard and from another seed. In rev-vdW-DF2 its top was over 0.1 eV lower (about 14% of a typical barrier) in 24, and that much higher in 11. Only 10 of the lower ones were converged saddles that lead to the products, and those were at most 0.5 eV lower.", "As a test of the program alone, VASP made r²SCAN+rVV10 single points on the same structures for 1099 steps of smaller fragments without spin. Its barriers differed from our DFT code's by a mean 0.004 eV (0.6% of their mean size), and by at most 0.03."], "outcome": "The top is a saddle that was converged on DFT's forces, with a negative curvature along its mode. DFT relaxations from its two sides gave the structures before and after it. Those could stop at 0.05 eV/Å, so either may be a shelf and no true minimum.", "top_above_the_reactants_eV": {"rev-vdW-DF2": 0.41, "r²SCAN+rVV10": 0.5, "optB88-vdW": 0.43, "RPBE": 0.54, "range": "0.13 eV, 28% of their mean size (0.09 eV without RPBE)"}, "reaction_energy_eV": {"rev-vdW-DF2": -0.77, "r²SCAN+rVV10": -0.78, "optB88-vdW": -0.67, "RPBE": -0.66, "range": "0.12 eV, 17% of their mean size (0.11 eV without RPBE)", "signs": "agree"}, "rates": {"about": "By transition-state theory, at kT/h over the highest in free energy of the top and the two sides, with no tunnelling, diffusion or count of equivalent paths. Where two fragments meet, a constant is per site, and is to be multiplied by both coverages. The adsorbate's atoms vibrate harmonically on a rigid slab, with imaginary modes and those under 50 cm⁻¹ raised to that, which understates the entropy of what is loosely bound.", "°C": [200, 300, 400], "forward": {"rev-vdW-DF2_zero_point_change_to_the_top_eV": -0.02, "rev-vdW-DF2_prefactor_over_the_top_at_300_°C_per_s": "5.9e+11", "log10_rate_constant_per_s": {"rev-vdW-DF2": [7.6, 8.4, 8.9], "r²SCAN+rVV10": [6.7, 7.6, 8.2], "optB88-vdW": [7.4, 8.1, 8.7], "RPBE": [6.2, 7.2, 7.9], "range": [1.4, 1.2, 1.0], "range_without_RPBE": [0.9, 0.8, 0.7]}}, "backward": {"rev-vdW-DF2_zero_point_change_to_the_top_eV": -0.03, "rev-vdW-DF2_prefactor_over_the_top_at_300_°C_per_s": "1.3e+13", "log10_rate_constant_per_s": {"rev-vdW-DF2": [0.9, 3.0, 4.6], "r²SCAN+rVV10": [-0.2, 2.1, 3.8], "optB88-vdW": [1.7, 3.7, 5.1], "RPBE": [0.6, 2.8, 4.4], "range": [1.9, 1.6, 1.3], "range_without_RPBE": [1.9, 1.6, 1.3]}}}, "in_rev-vdW-DF2": {"apart": {"SiIN(CH3)2*": "Si to 2 Si and 1 Zr", "N(CH3)2*": "N to 1 Si and 1 Zr", "SiI*": "Si to 3 Si and 2 Zr"}, "along_the_path": {"before": {"eV_against_the_top_on_the_structures_mesh": -0.33, "parting_N5–Si10_Å": 1.93, "bonded": "N to 1 Si; Si to 2 Si and 1 Zr"}, "top": {"eV_against_the_top_on_the_structures_mesh": 0.0, "parting_N5–Si10_Å": 2.6, "bonded": "N to 1 Si; Si to 2 Si and 1 Zr"}, "after": {"eV_against_the_top_on_the_structures_mesh": -0.51, "parting_N5–Si10_Å": 4.02, "bonded": "N to 1 Si; Si to 2 Si and 2 Zr"}}, "at_the_top": {"bonds_to_the_slab_Å": {"N5–Si(s)": [1.84], "Si10–Si(s)": [2.33, 2.78], "Si10–Zr(s)": [2.61]}, "own_bonds_Å": {"C1–N5": 1.47, "N5–C6": 1.47, "Si10–I11": 2.48}, "bader_charge_e": -0.76, "bader_charges_e": {"C1": 0.3, "N5": -1.34, "C6": 0.28, "Si10": 0.39, "I11": -0.43}, "work_function_eV": {"clean": 4.95, "with_it": 4.34}, "d_band_centre_of_the_bonded_atoms_when_clean_eV": 1.29, "largest_move_of_a_slab_atom_Å": 0.15, "wavenumbers_cm-1": "185i 26 31 80 97 99 122 208 240 247 268 274 322 422 503 901 1017 1066 1116 1119 1202 1375 1399 1419 1429 1438 1446 2855 2886 2928 2953 2958 2983", "structure_Å": "C1 0.00 0.00 2.21; H2 0.30 0.33 3.22; H3 0.77 -0.67 1.81; H4 -0.95 -0.57 2.29; N5 -0.15 1.18 1.34; C6 -1.13 2.10 1.91; H7 -1.20 3.01 1.30; H8 -2.13 1.63 2.00; H9 -0.81 2.41 2.93; Si10 2.20 2.25 1.01; I11 2.69 2.60 3.41; Si(s) -0.25 0.85 -0.47; Zr(s) 2.40 1.21 -1.38; Si(s) 1.68 4.03 -0.40; Si(s) 4.78 1.85 0.05"}}, "run_times": ["a search for a fragment's poses with the learned potential PET-MAD (65 atoms): 512 s on 16 vCPUs (AMD EPYC).", "a search for a step's saddles with the learned potential PET-MAD (65 atoms): 495 s on 16 vCPUs (Intel Xeon).", "rev-vdW-DF2 search for a saddle and its ends in our DFT code, with the learned potential PET-MAD choosing the steps, 2 runs (65 atoms): 187 to 506 s each on 16 vCPUs (AMD EPYC, Intel Xeon).", "rev-vdW-DF2 relaxation of a slab in our DFT code (54 atoms): 18 s on 16 vCPUs (AMD EPYC).", "rev-vdW-DF2 single point on a slab in our DFT code, with a search for lower electronic states, 3 runs (54 to 65 atoms): 11 to 116 s each on 16 vCPUs (AMD EPYC).", "r²SCAN+rVV10 single point on a slab in our DFT code, with a search for lower electronic states, 2 runs (54 to 65 atoms): 91 to 105 s each on 16 vCPUs (Intel Xeon).", "optB88-vdW single point on a slab in our DFT code, with a search for lower electronic states, 2 runs (54 to 65 atoms): 31 to 50 s each on 16 vCPUs (AMD EPYC, Intel Xeon).", "RPBE single point on a slab in our DFT code, with a search for lower electronic states, 2 runs (54 to 65 atoms): 16 to 19 s each on 16 vCPUs (AMD EPYC, Intel Xeon).", "searches for saddles and their ends with a learned potential, and not DFT (65 atoms): 24 s on one shared H100.", "rev-vdW-DF2 force constants of an adsorbate by finite differences in our DFT code, 2 runs (65 atoms): 257 to 365 s each on 16 vCPUs (AMD EPYC)."]}